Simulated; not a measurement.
{"formula": "BaCa2Ag", "space_group": "P4/mmm", "property": "relaxed structure and formation energy", "method": {"name": "r²SCAN", "program": "dft", "known_error": "On alloys and other crystals with few anions or none in our tests, it missed measured formation enthalpies by 0.05 eV per atom and volumes by 1.5% on average. Its competing phases and elements may have used any of our builds. Put on one zero, their energies agreed within 0.13 meV per atom in nine of ten, but about one magnetic run in fifty ended in another state."}, "notes": ["A learned potential took the relaxation's first steps, and DFT finished it. No distortion of lower symmetry was looked for, except any that an order of spins or orbitals brings, so the crystal may be unstable against one.", "In our tests the cohesive energies of 22 transition metals missed by 0.4 eV per atom on average, and a compound carries its elements' errors in proportion.", "The states at the Fermi level are averaged over about 0.1 eV."], "structure": {"cell": {"a": 3.839, "c": 10.29}, "sites": [["Ba", "1a", 0, 0, 0], ["Ca", "2h", 0.5, 0.5, 0.3309], ["Ag", "1b", 0, 0, 0.5]], "relaxed_in": "r²SCAN", "before_relaxation": {"source": "a calculated one from the Alexandria database", "space_group": "P4/mmm", "cell": {"a": 3.879, "c": 9.969}, "sites": [["Ba", "1a", 0, 0, 0], ["Ca", "2h", 0.5, 0.5, 0.325], ["Ag", "1b", 0, 0, 0.5]]}}, "values": {"formation_energy_eV_per_atom": null, "cohesive_energy_eV_per_atom": 2.39, "band_gap_eV": 0.0, "states_at_fermi_level_per_eV_per_atom": 0.53, "unenhanced_sommerfeld_coefficient_mJ_per_K2_per_mol_of_atoms": 1.24, "density_g_per_cm3": 3.56, "volume_Å3_per_atom": 37.91, "magnetic_order": "antiferromagnetic", "kind_of_order_is_decided_in_this_method": false, "net_moment_μB_per_formula_unit": 0.0, "dimensions_of_bonding": 3, "is_polar": false, "nearest_neighbours_Å": {"Ca–Ag": 3.22, "Ba–Ba": 3.84}, "neighbours": {"Ba": "4 Ba at 3.84 Å and 8 Ca at 4.35 Å [distorted cuboctahedron]", "Ca": "4 Ag at 3.22 Å, 5 Ca (1 at 3.48 and 4 at 3.84 Å) and 4 Ba at 4.35 Å", "Ag": "8 Ca at 3.22 Å [cube]"}, "shortest_distances_of_other_pairs_Å": {"Ag–Ag": 3.84}, "energy_above_hull_meV_per_atom": null}, "notes_on_the_results": {"notes": ["The energy above the hull has no value, since the competing phases weren't searched for spins that no one atom holds, which could lower them too. Nor were the elements, so the formation energy, which such spins could change by much of its size, has no value either. Another structure of this formula, one from Alexandria in space group Cmcm, lies 30 meV per atom below the crystal's state without spin.", "The magnetic order is undecided, since the lowest states are too close to rank with confidence. The spin density's absolute value adds up to 1.29 μB per formula unit, and the moments within atomic spheres, without their signs, to 0.05. Before it's relaxed, this state lies 13.8 meV per atom below the one without spin. Another pattern of the spins is too close in energy to rank, so the pattern is in doubt, and with it the bands near the Fermi level. DFT often gives a metal weak moments that the real one lacks, so this one's may not be real."]}, "run_times": {"relaxation_and_ground_state": ["The learned potential PET-MAD, first guess at the structure, which DFT may not use (4 atoms): 13 s on 4 vCPUs (AMD EPYC).", "r²SCAN single point, 3 runs (4 atoms): from 7 s (200 k-points, spin-polarised, light settings) to 14 s (72 k-points, spin-polarised) on 4 vCPUs, summing to 28 s.", "r²SCAN relaxation, 2 runs (4 atoms, 256 k-points, spin-polarised): 43 s (5 steps) and 52 s (6 steps) on 4 vCPUs (Intel Xeon).", "r²SCAN relaxation (4 atoms, 1,440 k-points, 4 steps): 15 s on 16 vCPUs (Intel Xeon).", "r²SCAN single point, 15 runs: from 9 s (4 atoms, 128 k-points, spin-polarised, light settings) to 2.1 min (8 atoms, 64 k-points, spin-polarised, light settings) on 4 vCPUs (Intel Xeon), summing to 11 min.", "r²SCAN single point (4 atoms, 1,440 k-points, spin-polarised): 4.4 min on 4 vCPUs (Intel Xeon).", "r²SCAN single point (4 atoms, 1,440 k-points, spin-polarised): 4.8 min on 16 vCPUs (Intel Xeon).", "r²SCAN relaxation, 2 runs (4 atoms, spin-polarised): 2.2 min (256 k-points, 5 steps) and 3.4 min (1,440 k-points, 4 steps) on 4 vCPUs (Intel Xeon).", "r²SCAN single point with band energies (4 atoms, 1,440 k-points, bands at 156 k-points, spin-polarised): 2.7 min on 4 vCPUs (Intel Xeon).", "Together these used 3.1 vCPU-hours."]}}